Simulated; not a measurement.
{"subject": "Diffusion of F along the (10-13)[1-210] symmetric tilt boundary of Ru (hcp)", "series": ["Solutes and the host's own atoms diffusing along the (10-13)[1-210] symmetric tilt boundary of Ru (hcp), in which the moving element changes", "Diffusion of F along grain boundaries of Ru (hcp), in which the boundary changes", "Diffusion of F along the (10-13)[1-210] symmetric tilt boundary of metals, in which the host changes"], "method": "Plane-wave PAW r²SCAN, at a cutoff of 570 eV, with no spin–orbit coupling, zero-point energy, tunnelling or entropy. The periodic cell has 132 sites and one defect, 8.1 Å from its images. Its size is fixed, as are the atoms at its second boundary, 13.5 Å away. The perfect crystal's cell has 96 sites, and meshes that are about as dense. A learned potential proposed the defect's forms and the hops between them, some of several atoms at once, within about 4.5 Å of the boundary. An optimiser of ours then relaxed on r²SCAN's forces the forms that might be lowest, and the forms and saddles of the lowest routes, aiming at 0.03 eV/Å, on 6 k-points and with a Gaussian smearing of 0.25 eV. Those runs had no spin. Hops in which atoms pass from site to site in a ring round the cell were left out. Each relaxed hop was traced from end to end, in steps that move no atom by more than about 1 Å, so a short one may have no points but its ends and its top. No frequencies were calculated. Each energy is a single point on 30 k-points, with a search for lower electronic states, extrapolated from a smearing of 0.15 eV. There the program solves a few k-points and interpolates to the rest, and the search's trials take a coarser mesh. The other methods are such single points on r²SCAN's deciding structures, on 30 k-points, scaled to their own volume of Ru: PBEsol (510 eV, lengths × 0.9954) and RPBE (510 eV, lengths × 1.0116). Lengths, charges and moments are r²SCAN's. A route is a chain of hops that carries F on without end, at least partly along the named direction, and its migration barrier is its highest point over that defect's lowest form. A guest and its vacancy or extra atom travel together, within about half the cell's width, so routes on which they part are left out. Each activation energy counts from the lowest state in its own cell, so where the boundary binds the mover it can have a higher one than the crystal and still carry more. An activation energy adds the cost of forming that defect from the lowest state of F in the same cell, with the host's atoms taken from or given to the perfect crystal.", "known_errors": "In random cases without a gap, a second search, twice as hard and on another potential, changed the easiest direction's value by 0.03 eV on average (2% of the mean value), and by over 0.1 eV in 4 of 32, and the other direction's by 0.02 eV on average (1% of the mean value), and by over 0.1 eV in 3 of 32. In tests, mostly of metals' grain boundaries, a new search in a cell of about twice the area changed the easiest direction's value by 0.15 eV on average (8% of the mean value), and by over 0.1 eV in 7 of 12, and the other direction's by 0.13 eV on average (6% of the mean value), and by over 0.1 eV in 3 of 11. One ordered boundary or interface at 0 K isn't a real one, which is more disordered and has many routes.", "lab_check": "This sort missed its lab check, of activation energies in metals. Differences between guests in one metal were off by 0.41 eV, or 148% of their measured size. Differences between metals' self-diffusion were off by 0.50 eV, or 54% of their measured size. Most guests' measurements are of the triple product, which includes segregation, and were compared with the route's top over the guest in the perfect crystal. The median of three of our higher-energy boundaries stood for a polycrystal. Each was taken in its easiest direction, though a real polycrystal needs the harder ones too.", "clean_boundary": {"method": "r²SCAN", "crystal": "hcp", "disorientation_deg": 62.47, "energy_J_m2": 0.772, "excess_volume_A": 0.11, "work_of_separation_J_m2": 5.85, "roomiest_hole_radius_A": 2.06, "roomiest_hole_radius_in_the_bulk_A": 1.89, "repeat_in_coincidence_cells": 1, "found_by": "A search of 1,768 trials on interatomic potentials, ranked by the learned PET-MAD, varied the grains' slide, the boundary's number of atoms and its repeat, at the crystal's composition. r²SCAN relaxed the lowest candidates, and this is the lowest of those that ended soundly, or the simplest that ties with it."}, "in_the_perfect_crystal": [{"defect": "F on a site", "searched": {"PET-MAD": {"starts": 5, "forms": 1}, "r²SCAN": {"forms": 1}}, "forms": [{"form": "A", "F": {"neighbours_A": {"Ru": [2.14, 2.15, 2.15]}, "next_atom_beyond_those_A": 2.85, "Voronoi_volume_A3": 13.5, "from_the_nearest_Ru_site_A": 0.73, "Bader_charge_e": -0.68}, "over_the_lowest_form_eV": {"r²SCAN": 0.0}}], "lowest_form_over_the_lowest_state_of_F_here_eV": {"r²SCAN": 0.0, "PBEsol": 0.0, "RPBE": 0.0}}, {"defect": "F in place of Ru, with one Ru vacancy", "not_calculated": "The learned potential put this defect's forms, and any routes that it found, over 1 eV above another's."}, {"defect": "F as an interstitial", "searched": {"PET-MAD": {"starts": 23, "forms": 2, "paths": 28}, "r²SCAN": {"forms": 2, "paths": 4, "further_tops_looked_at": 2}}, "forms": [{"form": "A", "F": {"neighbours_A": {"Ru": [1.93, 1.98, 1.98, 1.98]}, "next_atom_beyond_those_A": 2.79, "Voronoi_volume_A3": 10.5, "Bader_charge_e": -0.7}, "over_the_lowest_form_eV": {"r²SCAN": 0.0}}, {"form": "B", "F": {"neighbours_A": {"Ru": [1.99, 1.99, 1.99, 2.31, 2.32, 2.32]}, "next_atom_beyond_those_A": 3.18, "Voronoi_volume_A3": 9.8, "Bader_charge_e": -0.73}, "over_the_lowest_form_eV": {"r²SCAN": 0.23}}], "lowest_form_over_the_lowest_state_of_F_here_eV": {"r²SCAN": 1.39, "PBEsol": 1.48, "RPBE": 1.5}, "main_hops": [{"hop": 1, "between_forms": ["B", "B"], "atoms_that_move_A": [["F", 2.13]], "F_at_the_top": {"neighbours_A": {"Ru": [1.89, 1.89, 1.89]}, "next_atom_beyond_those_A": 2.69, "Voronoi_volume_A3": 10.0, "Bader_charge_e": -0.7}, "top_over_its_two_ends_eV": {"r²SCAN": [0.32, 0.32]}, "top_over_the_lowest_form_eV": {"r²SCAN": 0.55}}], "lowest_route_in_any_direction": {"hops_in_a_repeat": 2, "repeat_A": 4.26, "highest_hop": 1, "migration_barrier_eV": {"r²SCAN": 0.55, "PBEsol": 0.45, "RPBE": 0.44}}}], "at_the_boundary": [{"defect": "F on a site", "searched": {"PET-MAD": {"starts": 24, "forms": 8}, "r²SCAN": {"forms": 1}}, "forms": [{"form": "A", "F": {"height_A": 0.71, "neighbours_A": {"Ru": [2.07, 2.12]}, "next_atom_beyond_those_A": 2.62, "Voronoi_volume_A3": 14.5, "from_the_nearest_Ru_site_A": 0.78, "Bader_charge_e": -0.7}, "over_the_lowest_form_eV": {"r²SCAN": 0.0}}], "lowest_form_over_the_lowest_state_of_F_here_eV": {"r²SCAN": 0.0, "PBEsol": 0.0, "RPBE": 0.0}}, {"defect": "F in place of Ru, with one Ru vacancy", "not_calculated": "The learned potential put this defect's forms, and any routes that it found, over 1 eV above another's."}, {"defect": "F as an interstitial", "searched": {"PET-MAD": {"starts": 76, "forms": 26, "paths": 234}, "r²SCAN": {"forms": 13, "paths": 12, "further_tops_looked_at": 9}}, "forms": [{"form": "A", "F": {"height_A": 0.0, "neighbours_A": {"Ru": [1.9, 1.91, 1.91]}, "next_atom_beyond_those_A": 2.93, "Voronoi_volume_A3": 11.9, "Bader_charge_e": -0.68}, "over_the_lowest_form_eV": {"r²SCAN": 0.0}}, {"form": "B", "F": {"height_A": 0.61, "neighbours_A": {"Ru": [2.1, 2.1, 2.12, 2.18, 2.18]}, "next_atom_beyond_those_A": 2.71, "Voronoi_volume_A3": 10.4, "Bader_charge_e": -0.74}, "over_the_lowest_form_eV": {"r²SCAN": 0.04}}, {"form": "C", "F": {"height_A": 0.03, "neighbours_A": {"Ru": [2.13, 2.14, 2.24, 2.24, 2.26, 2.26]}, "next_atom_beyond_those_A": 2.62, "Voronoi_volume_A3": 10.0, "Bader_charge_e": -0.74}, "over_the_lowest_form_eV": {"r²SCAN": 0.07}}, {"form": "D", "F": {"height_A": 0.01, "neighbours_A": {"Ru": [2.01, 2.16, 2.16, 2.17, 2.17]}, "next_atom_beyond_those_A": 2.6, "Voronoi_volume_A3": 10.7, "Bader_charge_e": -0.73}, "over_the_lowest_form_eV": {"r²SCAN": 0.65}}, {"form": "E", "F": {"height_A": 0.0, "neighbours_A": {"Ru": [1.98, 1.98, 2.0, 2.0]}, "next_atom_beyond_those_A": 3.14, "Voronoi_volume_A3": 11.0, "Bader_charge_e": -0.7}, "over_the_lowest_form_eV": {"r²SCAN": 0.79}}, {"form": "F", "F": {"height_A": 1.18, "neighbours_A": {"Ru": [2.01, 2.01, 2.01, 2.02]}, "next_atom_beyond_those_A": 2.92, "Voronoi_volume_A3": 11.2, "Bader_charge_e": -0.7}, "over_the_lowest_form_eV": {"r²SCAN": 0.84}}, {"form": "G", "F": {"height_A": 1.51, "neighbours_A": {"Ru": [1.96, 2.05, 2.05, 2.25, 2.25, 2.49]}, "next_atom_beyond_those_A": 3.07, "Voronoi_volume_A3": 10.1, "Bader_charge_e": -0.73}, "over_the_lowest_form_eV": {"r²SCAN": 1.55}}], "lowest_form_over_the_lowest_state_of_F_here_eV": {"r²SCAN": 1.23, "PBEsol": 1.23, "RPBE": 1.31}, "main_hops": [{"hop": 1, "between_forms": ["B", "A"], "atoms_that_move_A": [["F", 1.55]], "F_at_the_top": {"height_A": 0.0, "neighbours_A": {"Ru": [1.99, 2.03, 2.03]}, "next_atom_beyond_those_A": 2.45, "Voronoi_volume_A3": 10.5, "Bader_charge_e": -0.72}, "top_over_its_two_ends_eV": {"r²SCAN": [0.13, 0.17]}, "top_over_the_lowest_form_eV": {"r²SCAN": 0.17}}, {"hop": 2, "between_forms": ["C", "F"], "atoms_that_move_A": [["F", 2.17]], "F_at_the_top": {"height_A": 0.51, "neighbours_A": {"Ru": [1.95, 2.0, 2.04, 2.16]}, "next_atom_beyond_those_A": 2.58, "Voronoi_volume_A3": 10.8, "Bader_charge_e": -0.71}, "top_over_its_two_ends_eV": {"r²SCAN": [1.43, 0.67]}, "top_over_the_lowest_form_eV": {"r²SCAN": 1.5}}, {"hop": 3, "between_forms": ["G", "F"], "atoms_that_move_A": [["F", 2.13]], "F_at_the_top": {"height_A": 1.23, "neighbours_A": {"Ru": [1.97, 2.07, 2.1, 2.25, 2.29]}, "next_atom_beyond_those_A": 2.72, "Voronoi_volume_A3": 10.4, "Bader_charge_e": -0.73}, "top_over_its_two_ends_eV": {"r²SCAN": [0.42, 1.13]}, "top_over_the_lowest_form_eV": {"r²SCAN": 1.97}}, {"hop": 4, "between_forms": ["D", "E"], "atoms_that_move_A": [["F", 2.06]], "F_at_the_top": {"height_A": 0.0, "neighbours_A": {"Ru": [1.96, 1.96, 1.96]}, "next_atom_beyond_those_A": 2.5, "Voronoi_volume_A3": 10.4, "Bader_charge_e": -0.73}, "top_over_its_two_ends_eV": {"r²SCAN": [1.38, 1.24]}, "top_over_the_lowest_form_eV": {"r²SCAN": 2.03}}, {"hop": 5, "between_forms": ["G", "E"], "atoms_that_move_A": [["F", 1.6]], "F_at_the_top": {"height_A": 0.65, "neighbours_A": {"Ru": [1.94, 1.94, 1.98]}, "next_atom_beyond_those_A": 2.5, "Voronoi_volume_A3": 10.2, "Bader_charge_e": -0.73}, "top_over_its_two_ends_eV": {"r²SCAN": [0.68, 1.43]}, "top_over_the_lowest_form_eV": {"r²SCAN": 2.23}}], "lowest_route_along_[1-210]": {"hops_in_a_repeat": 2, "repeat_A": {"[1-210]": 2.7, "[30-3-2]": 0.0}, "highest_hop": 1, "migration_barrier_eV": {"r²SCAN": 0.17, "PBEsol": 0.08, "RPBE": 0.1}}, "lowest_route_along_[30-3-2]": {"hops_in_a_repeat": 6, "repeat_A": {"[1-210]": 4.06, "[30-3-2]": 8.22}, "highest_hop": 5, "migration_barrier_eV": {"r²SCAN": 2.23, "PBEsol": 2.26, "RPBE": 2.05}}}], "result": {"in the perfect crystal": {"carried_in_r²SCAN_by": "F as an interstitial", "activation_energy_eV": {"r²SCAN": 1.94, "PBEsol": 1.92, "RPBE": 1.95}}, "along [1-210]": {"carried_in_r²SCAN_by": "F as an interstitial", "activation_energy_eV": {"r²SCAN": 1.41, "PBEsol": 1.32, "RPBE": 1.4}}, "along [30-3-2]": {"carried_in_r²SCAN_by": "F as an interstitial", "activation_energy_eV": {"r²SCAN": 3.46, "PBEsol": 3.49, "RPBE": 3.36}}, "segregation_energy_eV_negative_if_bound": {"r²SCAN": -1.56, "PBEsol": -1.54, "RPBE": -1.46}, "easiest_top_over_the_lowest_state_in_the_perfect_crystal_eV": {"r²SCAN": -0.15, "PBEsol": -0.22, "RPBE": -0.06}, "easiest_direction_less_the_perfect_crystal_eV": {"r²SCAN": -0.53, "PBEsol": -0.61, "RPBE": -0.54}, "agreement": "The methods agree on the sign. In r²SCAN, PBEsol and RPBE the activation energy is lower along the boundary. They span 0.08 eV, or 13% of the largest.", "with_the_segregation_energy_counted": {"about": "That difference plus the segregation energy is the change in the activation energy of the flux of F, while it's dilute and in equilibrium with the perfect crystal. A strongly bound one soon fills its sites, and then gains less.", "easiest_direction_less_the_perfect_crystal_eV": {"r²SCAN": -2.09, "PBEsol": -2.15, "RPBE": -2.0}, "agreement": "The methods agree on the sign. In r²SCAN, PBEsol and RPBE that flux has a lower activation energy along the boundary. They span 0.15 eV, or 7% of the largest."}, "log10_rates": {"about": "The common logarithm of (kT/h) exp(−E/kT), per second, with that activation energy as E. The prefactor is assumed, and entropies and correlation are left out, so it may be off by a few powers of ten.", "at_100_C": {"easiest direction": {"r²SCAN": -6.2, "PBEsol": -4.9, "RPBE": -6.0, "spread": 1.3}, "perfect crystal": {"r²SCAN": -13.3, "PBEsol": -13.0, "RPBE": -13.4, "spread": 0.4}}, "at_400_C": {"easiest direction": {"r²SCAN": 2.6, "PBEsol": 3.3, "RPBE": 2.7, "spread": 0.7}, "perfect crystal": {"r²SCAN": -1.4, "PBEsol": -1.2, "RPBE": -1.5, "spread": 0.3}}}}, "structures": {"of": "F as an interstitial, at the boundary, relaxed in r²SCAN", "cell_A": [[8.1123, 0.0, 0.0], [4.0562, 8.2173, 0.0], [0.0, 0.0, 26.9493]], "boundary_at_z_A": 13.47, "symbols": "Ru Ru Ru Ru Ru Ru Ru Ru Ru Ru Ru Ru Ru Ru Ru Ru Ru Ru Ru Ru Ru Ru Ru Ru Ru Ru Ru Ru Ru Ru Ru Ru Ru Ru Ru Ru Ru Ru Ru Ru Ru Ru Ru Ru Ru Ru Ru Ru Ru Ru Ru Ru Ru Ru Ru Ru Ru Ru Ru Ru Ru Ru Ru Ru Ru Ru Ru Ru Ru Ru Ru Ru Ru Ru Ru Ru Ru Ru Ru Ru Ru Ru Ru Ru Ru Ru Ru Ru Ru Ru Ru Ru Ru Ru Ru Ru Ru Ru Ru Ru Ru Ru Ru Ru Ru Ru Ru Ru Ru Ru Ru Ru Ru Ru Ru Ru Ru Ru Ru Ru Ru Ru Ru Ru Ru Ru Ru Ru Ru Ru Ru Ru F", "lowest_form_A": [[2.03, 3.55, 0.0], [-0.68, 7.32, 0.0], [2.03, 1.07, 1.26], [0.68, 5.48, 1.33], [0.68, 5.48, 25.62], [2.03, 1.07, 25.69], [4.73, 3.55, 0.0], [2.03, 7.32, 0.0], [4.73, 1.07, 1.26], [3.38, 5.48, 1.33], [3.38, 5.48, 25.62], [4.73, 1.07, 25.69], [7.44, 3.55, 0.0], [4.73, 7.32, 0.0], [7.44, 1.07, 1.26], [6.08, 5.48, 1.33], [6.08, 5.48, 25.62], [7.44, 1.07, 25.69], [0.67, 3.08, 2.31], [-0.68, 7.54, 2.61], [-0.68, 5.1, 3.56], [2.03, 1.34, 3.82], [0.68, 7.1, 4.8], [0.68, 3.33, 4.98], [0.67, 0.89, 6.0], [-0.68, 5.32, 6.21], [2.03, 2.88, 7.22], [0.69, 7.32, 7.4], [0.68, 4.87, 8.44], [0.67, 1.1, 8.61], [-0.68, 6.85, 9.53], [2.03, 3.13, 9.87], [1.98, 0.73, 10.79], [0.67, 5.1, 11.1], [0.71, 2.66, 12.11], [-0.68, 7.29, 11.91], [-0.68, 4.29, 13.47], [2.03, 0.83, 13.47], [-0.68, 7.29, 15.04], [0.71, 2.66, 14.84], [0.67, 5.1, 15.85], [1.98, 0.73, 16.16], [2.03, 3.13, 17.08], [-0.68, 6.85, 17.42], [0.67, 1.1, 18.34], [0.68, 4.87, 18.51], [0.69, 7.32, 19.55], [2.03, 2.88, 19.73], [-0.68, 5.32, 20.74], [0.67, 0.89, 20.95], [0.68, 3.33, 21.97], [0.68, 7.1, 22.15], [2.03, 1.34, 23.13], [-0.68, 5.09, 23.39], [-0.68, 7.54, 24.34], [0.67, 3.08, 24.64], [3.38, 3.08, 2.32], [2.03, 7.54, 2.61], [2.03, 5.09, 3.56], [4.73, 1.34, 3.82], [3.38, 7.1, 4.8], [3.38, 3.33, 4.98], [3.38, 0.88, 6.01], [2.03, 5.32, 6.2], [4.73, 2.88, 7.22], [3.38, 7.32, 7.41], [3.38, 4.88, 8.44], [3.38, 1.12, 8.61], [2.03, 6.86, 9.61], [4.73, 3.13, 9.87], [4.78, 0.73, 10.79], [3.38, 5.11, 11.15], [3.38, 2.7, 12.12], [2.02, 7.14, 12.19], [2.02, 4.63, 13.47], [4.73, 0.83, 13.48], [2.02, 7.14, 14.76], [3.38, 2.7, 14.83], [3.38, 5.11, 15.8], [4.78, 0.73, 16.16], [4.73, 3.13, 17.08], [2.03, 6.86, 17.34], [3.38, 1.12, 18.34], [3.38, 4.88, 18.51], [3.38, 7.32, 19.54], [4.73, 2.88, 19.73], [2.03, 5.32, 20.74], [3.38, 0.88, 20.94], [3.38, 3.33, 21.97], [3.38, 7.1, 22.15], [4.73, 1.34, 23.13], [2.03, 5.09, 23.39], [2.03, 7.54, 24.34], [3.38, 3.08, 24.63], [6.08, 3.08, 2.31], [4.73, 7.54, 2.61], [4.73, 5.09, 3.56], [7.44, 1.34, 3.82], [6.08, 7.1, 4.8], [6.08, 3.33, 4.98], [6.08, 0.89, 6.0], [4.73, 5.32, 6.2], [7.44, 2.88, 7.22], [6.07, 7.32, 7.4], [6.08, 4.87, 8.44], [6.09, 1.1, 8.61], [4.73, 6.86, 9.61], [7.44, 3.1, 9.88], [7.44, 0.66, 10.82], [6.09, 5.1, 11.1], [6.05, 2.67, 12.11], [4.74, 7.14, 12.19], [4.73, 4.63, 13.48], [7.44, 0.8, 13.48], [4.74, 7.14, 14.76], [6.05, 2.67, 14.84], [6.09, 5.1, 15.85], [7.44, 0.66, 16.13], [7.44, 3.1, 17.07], [4.73, 6.86, 17.34], [6.09, 1.1, 18.34], [6.08, 4.87, 18.51], [6.07, 7.32, 19.55], [7.44, 2.88, 19.73], [4.73, 5.32, 20.74], [6.08, 0.89, 20.95], [6.08, 3.33, 21.97], [6.08, 7.1, 22.15], [7.44, 1.34, 23.12], [4.73, 5.09, 23.39], [4.73, 7.54, 24.34], [6.08, 3.08, 24.64], [-0.7, 6.18, 13.48]], "top_of_the_easiest_route_A": [[2.03, 3.55, 0.0], [-0.68, 7.32, 0.0], [2.03, 1.07, 1.26], [0.68, 5.48, 1.33], [0.68, 5.48, 25.62], [2.03, 1.07, 25.69], [4.73, 3.55, 0.0], [2.03, 7.32, 0.0], [4.73, 1.07, 1.26], [3.38, 5.48, 1.33], [3.38, 5.48, 25.62], [4.73, 1.07, 25.69], [7.44, 3.55, 0.0], [4.73, 7.32, 0.0], [7.44, 1.07, 1.26], [6.08, 5.48, 1.33], [6.08, 5.48, 25.62], [7.44, 1.07, 25.69], [0.67, 3.08, 2.32], [-0.68, 7.54, 2.61], [-0.68, 5.1, 3.57], [2.03, 1.34, 3.83], [0.67, 7.1, 4.8], [0.68, 3.34, 4.99], [0.68, 0.89, 6.01], [-0.68, 5.32, 6.21], [2.03, 2.89, 7.23], [0.68, 7.32, 7.41], [0.68, 4.88, 8.44], [0.68, 1.11, 8.62], [-0.69, 6.86, 9.59], [2.03, 3.13, 9.88], [2.0, 0.72, 10.81], [0.67, 5.1, 11.04], [0.69, 2.69, 12.11], [-0.7, 7.26, 12.04], [-0.76, 4.38, 13.47], [2.02, 0.86, 13.48], [-0.7, 7.26, 14.91], [0.69, 2.7, 14.84], [0.67, 5.11, 15.9], [2.0, 0.72, 16.14], [2.03, 3.13, 17.07], [-0.69, 6.86, 17.36], [0.67, 1.11, 18.33], [0.68, 4.88, 18.51], [0.68, 7.32, 19.54], [2.03, 2.89, 19.72], [-0.68, 5.32, 20.74], [0.68, 0.89, 20.94], [0.68, 3.34, 21.96], [0.68, 7.1, 22.15], [2.03, 1.34, 23.12], [-0.68, 5.1, 23.38], [-0.68, 7.54, 24.34], [0.67, 3.08, 24.63], [3.38, 3.08, 2.32], [2.03, 7.54, 2.61], [2.03, 5.1, 3.57], [4.73, 1.34, 3.83], [3.38, 7.1, 4.8], [3.38, 3.34, 4.98], [3.38, 0.89, 6.01], [2.03, 5.32, 6.21], [4.73, 2.88, 7.22], [3.38, 7.32, 7.42], [3.38, 4.88, 8.45], [3.38, 1.12, 8.62], [2.04, 6.87, 9.61], [4.74, 3.12, 9.88], [4.75, 0.7, 10.8], [3.38, 5.12, 11.14], [3.38, 2.71, 12.13], [2.08, 7.18, 12.17], [2.09, 4.6, 13.47], [4.73, 0.85, 13.47], [2.08, 7.18, 14.78], [3.38, 2.71, 14.82], [3.38, 5.12, 15.8], [4.75, 0.7, 16.15], [4.74, 3.12, 17.07], [2.04, 6.87, 17.34], [3.38, 1.12, 18.33], [3.38, 4.88, 18.5], [3.38, 7.32, 19.53], [4.73, 2.88, 19.73], [2.03, 5.33, 20.74], [3.38, 0.89, 20.94], [3.38, 3.34, 21.96], [3.38, 7.1, 22.15], [4.73, 1.34, 23.12], [2.03, 5.1, 23.38], [2.03, 7.54, 24.34], [3.38, 3.08, 24.63], [6.08, 3.08, 2.32], [4.73, 7.54, 2.61], [4.73, 5.1, 3.56], [7.44, 1.34, 3.83], [6.08, 7.1, 4.8], [6.08, 3.33, 4.99], [6.08, 0.89, 6.01], [4.73, 5.32, 6.21], [7.44, 2.88, 7.23], [6.08, 7.32, 7.41], [6.08, 4.88, 8.45], [6.09, 1.11, 8.62], [4.73, 6.87, 9.62], [7.44, 3.11, 9.88], [7.44, 0.68, 10.83], [6.09, 5.11, 11.14], [6.07, 2.68, 12.11], [4.75, 7.15, 12.2], [4.73, 4.63, 13.48], [7.45, 0.83, 13.47], [4.74, 7.15, 14.75], [6.07, 2.68, 14.84], [6.09, 5.11, 15.81], [7.45, 0.68, 16.12], [7.44, 3.11, 17.07], [4.73, 6.87, 17.34], [6.09, 1.11, 18.33], [6.08, 4.88, 18.5], [6.08, 7.32, 19.54], [7.44, 2.88, 19.72], [4.73, 5.32, 20.74], [6.08, 0.89, 20.94], [6.08, 3.34, 21.96], [6.08, 7.1, 22.15], [7.44, 1.34, 23.12], [4.73, 5.1, 23.38], [4.73, 7.54, 24.34], [6.08, 3.08, 24.63], [0.18, 6.13, 13.48]]}, "run_times": ["search for forms and paths on the learned potential PET-MAD, 21 runs (95 to 133 atoms): 2 to 1,142 s each on 8 vCPUs (AMD EPYC, Intel Xeon).", "search for forms and paths on the learned potential PET-MAD, 2 runs (131 to 133 atoms): 931 to 2,549 s each on 16 vCPUs (Intel Xeon).", "force constants on the learned potential PET-MAD, from which DFT's optimiser starts, 18 runs (132 to 133 atoms): 35 to 81 s each on 8 vCPUs (AMD EPYC, Intel Xeon).", "r²SCAN relaxations of forms, paths and saddles in the DFT code, 21 runs (132 to 133 atoms): 13 to 125 s each on one H100.", "r²SCAN single point, with a search for lower electronic states, in the DFT code, 19 runs (96 to 133 atoms): 33 to 69 s each on one H100.", "PBEsol stresses of the perfect crystal, for its lattice, in the DFT code (2 atoms): 13 s on 16 vCPUs (AMD EPYC).", "PBEsol single point, with a search for lower electronic states, in the DFT code, 6 runs (132 to 133 atoms): 28 to 34 s each on one H100.", "RPBE stresses of the perfect crystal, for its lattice, in the DFT code (2 atoms): 13 s on 16 vCPUs (AMD EPYC).", "RPBE single point, with a search for lower electronic states, in the DFT code, 6 runs (132 to 133 atoms): 29 to 35 s each on one H100.", "r²SCAN relaxations of forms, paths and saddles in the DFT code (133 atoms): 1,466 s on 16 vCPUs (AMD EPYC 9755).", "r²SCAN relaxations of forms, paths and saddles in the DFT code, 8 runs (96 to 97 atoms): 221 to 1,678 s each on 8 vCPUs (AMD EPYC 9755, Intel Xeon).", "PBEsol single point, with a search for lower electronic states, in the DFT code, 4 runs (96 to 97 atoms): 311 to 858 s each on 8 vCPUs (AMD EPYC, AMD EPYC 9755).", "RPBE single point, with a search for lower electronic states, in the DFT code, 4 runs (96 to 97 atoms): 413 to 688 s each on 8 vCPUs (AMD EPYC, AMD EPYC 9755)."]}